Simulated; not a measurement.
{"formula": "Sc3Ru2Ag", "space_group": "P4/mmm", "property": "electric field gradients and quadrupole couplings", "method": {"name": "r²SCAN", "program": "dft", "known_error": "In our tests on 74 crystals, 83 quadrupole couplings of various elements lay typically 10% from the measured ones, and within 25% four times in five, though small ones can be far off."}, "notes": ["The gradients are for atoms at rest. Vzz is the tensor's principal value of largest size. A coupling is the size of eQVzz/h, for the isotope's tabulated quadrupole moment Q (Stone, IAEA, INDC(NDS)-0833, 2021). A site's number counts its element's sites in the structure's order."], "caution": "Some of these results are doubtful; see the notes after them.", "structure": {"cell": {"a": 3.245, "c": 9.973}, "sites": [["Sc", "1a", 0, 0, 0], ["Sc", "2g", 0, 0, 0.3086], ["Ru", "2h", 0.5, 0.5, 0.1634], ["Ag", "1d", 0.5, 0.5, 0.5]], "relaxed_in": "r²SCAN", "starting_structure": "a calculated one, made by putting other elements into a structure from the Materials Project or the Crystallography Open Database and relaxing it with the learned potential PET-OMat"}, "values": {"sites": {"Sc1": {"Vzz_1e21_V_per_m2": -0.28, "asymmetry": 0.0, "Vzz_axis": "along c (towards a neighbouring Sc)", "isotope": "45Sc", "quadrupole_coupling_size_MHz": 1.5, "highest_NQR_line_MHz": 0.322}, "Sc2": {"Vzz_1e21_V_per_m2": 1.61, "asymmetry": 0.0, "Vzz_axis": "along c", "isotope": "45Sc", "quadrupole_coupling_size_MHz": 8.57, "highest_NQR_line_MHz": 1.84}, "Ru": {"Vzz_1e21_V_per_m2": 4.0, "asymmetry": 0.0, "isotope": "101Ru", "quadrupole_coupling_size_MHz": 44.5, "highest_NQR_line_MHz": 13.3}, "Ag": {"Vzz_1e21_V_per_m2": -7.29, "asymmetry": 0.0}}}, "ground_state": {"method": "r²SCAN", "program": "dft", "energy_above_hull_meV_per_atom": 0, "magnetic_order": "none"}, "notes_on_the_results": {"notes": ["At Ru and Ag, a coarser mesh of k-points may change the gradient by up to a quarter, or by 0.04 × 10²¹ V/m² where it is small."]}, "run_times": {"this_property": ["r²SCAN single point with electric field gradients (6 atoms, 3,888 k-points): 11 s on 16 vCPUs (Intel Xeon).", "r²SCAN single point with electric field gradients (6 atoms, 1,800 k-points): 18 s on 4 vCPUs (AMD EPYC).", "Together these used 4.1 vCPU-minutes."]}}